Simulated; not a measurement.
{"formula": "MoSe2", "space_group": "P6_3/mmc", "property": "a dopant's or impurity's charge states, levels and formation energy", "of": {"defect": "I on Se's site"}, "series": ["Guests on Se's site in MoSe2 (P6_3/mmc)", "I on Se's site in different crystals"], "results": {"r²SCAN+rVV10": {"method": {"name": "r²SCAN+rVV10 supercell at one k-point, searched from several starting structures in PBEsol, corrected for its size, and set against HSE06's band edges, with the energies of the states that are stable or nearly so from a larger supercell of 114 atoms at four k-points", "program": "VASP 6.6.1 for the supercells and the alignment of the band edges, and our DFT code for the host's permittivities, gap in HSE06 and competing phases, with our own scripts for the search, the relaxations and the size correction", "known_error": "As it's run here, 16 levels of single donors were 0.12 eV from measured ones on average, or 39% of their mean depth. It gave no value for 4 more, which may be the harder ones. The tests of the method as it's run here weren't blind: the calculation, and our rules for which values count, were refined after results on those cases had been seen, though nothing was fitted to them. With earlier builds and no larger supercell, a blind test missed our pass mark on 20 donors, whose depths were 0.15 eV from measured ones on average (75% of the mean depth). Formation energies were checked only for 8 interstitial 3d metals in Si, and were 0.43 eV (16%) from measured ones on average, and mostly too low.", "formation_energies": "They are VASP's, all lowered by 0.03 eV, which is our DFT code's difference from it on single points at a charge of +1, each with its own elements. That is because VASP's PAW files here are lighter."}, "values": {"host_band_gap_in_HSE06_eV": 1.39, "stable_charges": [1, 0, -1], "transition_levels": [{"charges": "+1/0", "above_valence_band_eV": 1.07, "below_conduction_band_eV": 0.32}, {"charges": "0/-1", "above_valence_band_eV": 1.3, "below_conduction_band_eV": 0.09}], "formation_energy_with_fermi_level_at_valence_band_top_eV": {"+1": 0.91, "0": 1.98, "-1": 3.28}, "formation_energy_with_fermi_level_in_mid_gap_eV": 1.6, "growth_for_these_energies": {"favours_the_defect": "most", "chemical_potentials_from_elements_at_0_K_eV": {"I": -1.06, "Se": -1.13}, "in_equilibrium_with": ["I₂ gas at 1000 K and 1 bar", "elemental Mo"]}, "unpaired_electrons": {"+1": 0, "0": 1, "-1": 2}, "capture_of_a_carrier": {"check_of_the_relaxation_energy": {"method": "r²SCAN+rVV10 in VASP, on its own structures, corrected for each cell's size", "in_the_first_supercell_at_one_k_point_eV": 0.05, "in_114_atoms_with_four_k_points_eV": 0.07}, "charge_before": 0, "captures": "hole", "zero_phonon_line_eV": 1.07, "relaxation_energy_eV": 0.05, "mean_phonon_energy_meV": null, "huang_rhys_factor": null, "classical_barrier_to_nonradiative_capture_eV": null, "emission_peak_if_radiative_eV": 1.02, "emission_width_at_300_K_eV": 0.12}}, "bader_charges": {"method": "Bader's partition of r²SCAN+rVV10's density in our DFT code, on VASP's structures and spins, in units of e. They are usually much smaller than formal charges.", "by_the_cell's_charge": {"+1": {"guest": -0.16, "atom_that_it_replaces": -0.53, "nearest_neighbours": [{"element": "Mo", "count": 3, "mean_charge": 1.03, "in_the_perfect_crystal": 1.07}]}, "0": {"guest": -0.23, "atom_that_it_replaces": -0.53, "nearest_neighbours": [{"element": "Mo", "count": 3, "mean_charge": 1.01, "in_the_perfect_crystal": 1.07}, {"element": "Se", "count": 4, "mean_charge": -0.54, "in_the_perfect_crystal": -0.53}]}, "−1": {"guest": -0.29, "atom_that_it_replaces": -0.53, "nearest_neighbours": [{"element": "Mo", "count": 3, "mean_charge": 0.99, "in_the_perfect_crystal": 1.07}, {"element": "Se", "count": 6, "mean_charge": -0.57, "in_the_perfect_crystal": -0.53}]}}}, "second_code": {"method": "Our DFT code repeated the stable states in r²SCAN+rVV10 as single points on VASP's structures and spins, with its own PAW files and its own energies of the elements. It then searched each for a lower electronic state, with the spin free and the atoms held. The structures, the band edges, any change in a larger supercell and any hydrogen-like estimate are taken from the first calculation, so those aren't checked.", "levels_above_valence_band": {"(+1/0)": {"VASP_eV": 1.07, "dft_eV": 1.08, "difference_as_percent_of_the_gap": 0.4}, "(0/−1)": {"VASP_eV": 1.3, "dft_eV": 1.3, "difference_as_percent_of_the_gap": 0.3}}, "formation_energy_from_the_elements_in_mid_gap": {"VASP_eV": 1.71, "dft_eV": 1.68, "difference_as_percent": -1.8}, "search_by_charge": {"+1": "It found no state more than 0.05 eV lower.", "0": "It found no state more than 0.05 eV lower.", "−1": "It found no state more than 0.05 eV lower."}}, "g0w0": {"method": "Our DFT code ran G₀W₀ from r²SCAN, without spin–orbit coupling, on the host's own cell, with a k-mesh of 5×5×2, and on the defect's closed shells, with the supercell's 54 sites and one k-point. A closed shell's quasiparticle gives the level with the atoms held, and our own code corrects that for the cell's size, taking its charge as a point. It also adds the change that treating the layers as dielectric slabs makes to r²SCAN+rVV10's level in that cell. VASP's energy of the relaxation that follows is added where an electron leaves, and subtracted where one arrives. A level that takes several electrons at once is the mean of its steps. These levels weren't converged in the cell's size or checked against measurements, and a d or f level can depend strongly on the functional from which G₀W₀ starts.", "host's_gap_eV": 1.3, "levels": {"(+1/0)": {"r²SCAN+rVV10's_level_as_percent_of_HSE06's_gap": 77, "G₀W₀'s_level_above_its_valence_band_eV": 1.03, "as_percent_of_its_gap": 79, "steps": [{"from_charge": 1, "to_charge": 0, "G₀W₀'s_level_with_the_atoms_held_eV": 1.12, "r²SCAN+rVV10's_relaxation_energy_eV": 0.07, "change_in_a_larger_supercell_eV": -0.02}]}}}}, "HSE06": {"method": {"name": "HSE06 supercell at one k-point, with the atoms relaxed from where r²SCAN+rVV10 left them after a search in PBEsol, and corrected for its size, with r²SCAN+rVV10's changes of energy in a larger supercell of 114 atoms at four k-points", "program": "Our DFT code, after the semilocal runs in VASP 6.6.1, with our own scripts for the search, the relaxations and the size correction", "known_error": "As it's run here, 19 levels of single donors were 0.10 eV from measured ones on average, or 32% of their mean depth. It gave no value for 1 more, which may be the harder ones. The tests of the method as it's run here weren't blind: the calculation, and our rules for which values count, were refined after results on those cases had been seen, though nothing was fitted to them. With an earlier build of VASP, no larger supercell and the atoms held, a blind test missed our pass mark on 20 donors, whose depths were 0.13 eV from measured ones on average (59% of the mean depth)."}, "values": {"host_band_gap_eV": 1.41, "stable_charges": [1, 0, -1], "transition_levels": [{"charges": "+1/0", "above_valence_band_eV": 0.98, "below_conduction_band_eV": 0.44}, {"charges": "0/-1", "above_valence_band_eV": 1.26, "below_conduction_band_eV": 0.15}], "capture_of_a_carrier": {"check_of_the_relaxation_energy": {"method": "r²SCAN+rVV10 in VASP, on its own structures, corrected for each cell's size", "in_the_first_supercell_at_one_k_point_eV": 0.05, "in_114_atoms_with_four_k_points_eV": 0.07}, "charge_before": 0, "captures": "hole", "zero_phonon_line_eV": 0.98, "relaxation_energy_eV": 0.12, "mean_phonon_energy_meV": 28, "huang_rhys_factor": 4.4, "classical_barrier_to_nonradiative_capture_eV": 1.49, "emission_peak_if_radiative_eV": 0.85, "emission_width_at_300_K_eV": 0.2}}}, "DD-RSH-CAM": {"method": {"name": "DD-RSH-CAM supercell at one k-point, with the atoms relaxed from where r²SCAN+rVV10 left them after a search in PBEsol, and corrected for its size, with r²SCAN+rVV10's changes of energy in a larger supercell of 114 atoms at four k-points", "program": "Our DFT code, after the semilocal runs in VASP 6.6.1, with our own scripts for the search, the relaxations and the size correction", "known_error": "As it's run here, 20 levels of single donors were 0.15 eV from measured ones on average, or 50% of their mean depth, and mostly too deep. The tests of the method as it's run here weren't blind: the calculation, and our rules for which values count, were refined after results on those cases had been seen, though nothing was fitted to them. With an earlier build of VASP, no larger supercell and the atoms held, a blind test missed our pass mark on 17 donors, whose depths were 0.19 eV from measured ones on average (79% of the mean depth)."}, "values": {"host_band_gap_eV": 1.38, "stable_charges": [1, 0, -1], "transition_levels": [{"charges": "+1/0", "above_valence_band_eV": 0.93, "below_conduction_band_eV": 0.45}, {"charges": "0/-1", "above_valence_band_eV": 1.21, "below_conduction_band_eV": 0.17}], "capture_of_a_carrier": {"check_of_the_relaxation_energy": {"method": "r²SCAN+rVV10 in VASP, on its own structures, corrected for each cell's size", "in_the_first_supercell_at_one_k_point_eV": 0.05, "in_114_atoms_with_four_k_points_eV": 0.07}, "charge_before": 0, "captures": "hole", "zero_phonon_line_eV": 0.93, "relaxation_energy_eV": 0.12, "mean_phonon_energy_meV": 27, "huang_rhys_factor": 4.4, "classical_barrier_to_nonradiative_capture_eV": 1.38, "emission_peak_if_radiative_eV": 0.81, "emission_width_at_300_K_eV": 0.19}}}}, "agreement": "The functionals r²SCAN+rVV10, HSE06 and DD-RSH-CAM agree that this defect can turn positive (a donor level) or negative (an acceptor level), and that it is stable at a charge of +1, 0 and −1. A level counts here however deep it is, and needn't dope the crystal. Of the levels that can be compared, (+1/0) differs most: r²SCAN+rVV10, HSE06 and DD-RSH-CAM put it 77%, 70% and 67% of the way up their gaps, and differ by 10% of the gap. These results aren't independent: the hybrids start from r²SCAN+rVV10's structures and spins, or from each other's, and try no other charge, and r²SCAN+rVV10 takes HSE06's band edges.", "formation_energy_from_the_elements_in_mid_gap": {"about": "The guest comes from its element at 0 K, and any atom that it replaces returns to its own, so no compound limits their chemical potentials. The Fermi level is in the middle of HSE06's gap, and each method has its own lowest charge there. The elements have r²SCAN's structures and magnetic orders in each method, but for weak moments and moves worth under 0.05 eV, and any change that r²SCAN found in a larger supercell is added in each. Unless it's noted otherwise, the r²SCAN and rev-vdW-DF2 values are VASP's, shifted by our DFT code's difference from it on single points in r²SCAN. The HSE06 value comes from the same code and supercells as its levels, with no dispersion forces. The rev-vdW-DF2 value comes from single points in VASP on r²SCAN's structures and spins, at each charge within 0.5 eV of the lowest in r²SCAN. HSE06's and rev-vdW-DF2's formation energies haven't been checked against measurements.", "r²SCAN+rVV10": {"program": "VASP, shifted towards our DFT code", "charge": 1, "energy_eV": 1.68}, "HSE06": {"program": "our DFT code", "charge": 1, "energy_eV": 1.78, "by_charge_with_fermi_level_at_valence_band_top_eV": {"+1": 1.07, "0": 2.05, "−1": 3.31}}, "rev-vdW-DF2": {"program": "VASP, shifted towards our DFT code", "charge": 1, "energy_eV": 1.56}, "agreement": {"on_the_sign": "they agree", "spread_eV": 0.22, "spread_as_percent_of_the_mean_size": 13}}, "explaining_quantities": {"about": "These are for the first supercell, and the charges that came out stable, except those whose energy is only an estimate. Each functional relaxes from the last one's structure, and stops once it's predicted to gain under 8 meV more (16 in r²SCAN, after its first step), so distances may be a few hundredths of an Å off its own minimum, or still the last one's. One k-point can split bonds that should be equal, by as much as 6% for a soft centre in a narrow gap, and so a splitting of that size doesn't show a real distortion. A guest's move off its site may be false too. Orbitals are Kohn–Sham ones at the supercell's one k-point, which misses the band edges, and count from that functional's own valence-band top with no correction for the cell's charge, so they aren't transition levels. The nearest atoms needn't all be bonded.", "host_band_edges_on_r²SCAN+rVV10's_structure_with_the_mean_potentials_aligned": {"r²SCAN+rVV10": {"valence_band_top_eV": 0.0, "conduction_band_bottom_eV": 0.98}, "HSE06": {"valence_band_top_eV": -0.24, "conduction_band_bottom_eV": 1.15}}, "host_static_permittivity_in_r²SCAN_principal_values": [6.8, 16.4, 16.4], "r²SCAN+rVV10": {"moments_and_shares": "within VASP's atomic spheres", "nearest_atoms_of_the_replaced_atom_Å": {"Mo": [2.52, 2.53, 2.53]}, "by_charge": {"+1": {"no_atom_moved_in_this_functional": true, "nearest_atoms_Å": {"Mo": [2.71, 2.71, 2.72], "Se": [3.34, 3.35, 3.35, 3.35, 3.35, 3.35]}, "guest_off_its_site_Å": 0.23, "largest_move_of_a_host_atom_Å": 0.04, "the_cell's_moment_μB": 0, "highest_filled_orbital": {"eV": -0.3, "percent_on_the_guest": 0}, "lowest_empty_orbital": {"eV": 0.92, "percent_on_the_guest": 6}}, "0": {"nearest_atoms_Å": {"Mo": [2.75, 2.78, 2.81], "Se": [3.33, 3.34, 3.34, 3.34, 3.36, 3.37]}, "guest_off_its_site_Å": 0.28, "largest_move_of_a_host_atom_Å": 0.08, "the_cell's_moment_μB": 1, "moment_on_the_guest_μB": 0.04, "highest_filled_orbital": {"eV": 0.88, "percent_on_the_guest": 7}, "lowest_empty_orbital": {"eV": 1.09, "percent_on_the_guest": 6}}, "-1": {"nearest_atoms_Å": {"Mo": [2.82, 2.83, 2.85], "Se": [3.34, 3.34, 3.35, 3.35, 3.36, 3.37, 3.5, 3.5, 3.51]}, "guest_off_its_site_Å": 0.31, "largest_move_of_a_host_atom_Å": 0.12, "the_cell's_moment_μB": 2, "moment_on_the_guest_μB": 0.07, "highest_filled_orbital": {"eV": 1.01, "percent_on_the_guest": 6}, "lowest_empty_orbital": {"eV": 1.27, "percent_on_the_guest": 1}}}}, "HSE06": {"moments_and_shares": "Hirshfeld's and Voronoi's, in our DFT code", "nearest_atoms_of_the_replaced_atom_Å": {"Mo": [2.51, 2.51, 2.52]}, "by_charge": {"+1": {"no_atom_moved_in_this_functional": true, "nearest_atoms_Å": {"Mo": [2.7, 2.7, 2.7], "Se": [3.34, 3.34, 3.35, 3.35, 3.35, 3.35]}, "guest_off_its_site_Å": 0.23, "largest_move_of_a_host_atom_Å": 0.04, "the_cell's_moment_μB": 0, "highest_filled_orbital": {"eV": -0.32, "percent_on_the_guest": 0}, "lowest_empty_orbital": {"eV": 1.33, "percent_on_the_guest": 7}}, "0": {"nearest_atoms_Å": {"Mo": [2.71, 2.77, 2.81], "Se": [3.34, 3.34, 3.34, 3.34, 3.36, 3.38]}, "guest_off_its_site_Å": 0.26, "largest_move_of_a_host_atom_Å": 0.12, "the_cell's_moment_μB": 1, "moment_on_the_guest_μB": 0.07, "highest_filled_orbital": {"eV": 0.67, "percent_on_the_guest": 9}, "lowest_empty_orbital": {"eV": 1.55, "percent_on_the_guest": 6}}, "-1": {"nearest_atoms_Å": {"Mo": [2.82, 2.83, 2.85], "Se": [3.34, 3.34, 3.35, 3.36, 3.36, 3.37]}, "guest_off_its_site_Å": 0.31, "largest_move_of_a_host_atom_Å": 0.13, "the_cell's_moment_μB": 2, "moment_on_the_guest_μB": 0.14, "highest_filled_orbital": {"eV": 1.03, "percent_on_the_guest": 9}, "lowest_empty_orbital": {"eV": 1.69, "percent_on_the_guest": 0}}}}, "DD-RSH-CAM": {"moments_and_shares": "Hirshfeld's and Voronoi's, in our DFT code", "nearest_atoms_of_the_replaced_atom_Å": {"Mo": [2.51, 2.52, 2.52]}, "by_charge": {"+1": {"no_atom_moved_in_this_functional": true, "nearest_atoms_Å": {"Mo": [2.7, 2.7, 2.7], "Se": [3.34, 3.34, 3.35, 3.35, 3.35, 3.35]}, "guest_off_its_site_Å": 0.23, "largest_move_of_a_host_atom_Å": 0.04, "the_cell's_moment_μB": 0, "highest_filled_orbital": {"eV": -0.3, "percent_on_the_guest": 0}, "lowest_empty_orbital": {"eV": 1.33, "percent_on_the_guest": 7}}, "0": {"nearest_atoms_Å": {"Mo": [2.72, 2.77, 2.81], "Se": [3.34, 3.34, 3.34, 3.34, 3.36, 3.38]}, "guest_off_its_site_Å": 0.26, "largest_move_of_a_host_atom_Å": 0.12, "the_cell's_moment_μB": 1, "moment_on_the_guest_μB": 0.06, "highest_filled_orbital": {"eV": 0.6, "percent_on_the_guest": 9}, "lowest_empty_orbital": {"eV": 1.53, "percent_on_the_guest": 6}}, "-1": {"nearest_atoms_Å": {"Mo": [2.82, 2.83, 2.85], "Se": [3.34, 3.34, 3.35, 3.36, 3.36, 3.37]}, "guest_off_its_site_Å": 0.31, "largest_move_of_a_host_atom_Å": 0.13, "the_cell's_moment_μB": 2, "moment_on_the_guest_μB": 0.14, "highest_filled_orbital": {"eV": 0.94, "percent_on_the_guest": 9}, "lowest_empty_orbital": {"eV": 1.68, "percent_on_the_guest": 0}}}}}, "structure": {"host": {"relaxed_in": "r²SCAN+rVV10", "relaxed_by": "our DFT code", "cell": {"a": 3.305, "c": 13.093}, "sites": [["Mo", "2c", "1/3", "2/3", 0.25], ["Se", "4f", "1/3", "2/3", 0.6234]], "starting_structure": "a calculated one from the Materials Project"}, "defect_in_r²SCAN+rVV10": {"supercell_vectors_Å": [[9.916, 0.0, 0.0], [4.958, 8.588, 0.0], [0.0, 0.0, 13.093]], "the_16_nearest_atoms_from_the_guest_by_charge_Å": {"+1": [["Mo", -1.68, -0.97, 1.89], ["Mo", 1.69, -0.97, 1.89], ["Mo", 0.0, 1.95, 1.89], ["Se", 3.34, 0.0, 0.24], ["Se", 1.67, 2.89, 0.24], ["Se", -3.34, 0.0, 0.25], ["Se", -1.67, -2.89, 0.24], ["Se", -1.67, 2.89, 0.24], ["Se", 1.67, -2.9, 0.24], ["Se", 0.0, 0.0, 3.5], ["Se", -1.66, -0.96, -3.01], ["Se", 1.66, -0.96, -3.01], ["Se", 0.0, 1.92, -3.01], ["Mo", 0.0, -3.8, 1.91], ["Mo", -3.29, 1.91, 1.91], ["Mo", 3.3, 1.91, 1.91]], "0": [["Mo", 0.01, 1.94, 1.94], ["Mo", -1.7, -1.0, 1.97], ["Mo", 1.72, -1.02, 1.98], ["Se", -1.67, 2.87, 0.3], ["Se", -3.32, -0.03, 0.3], ["Se", 3.33, -0.02, 0.31], ["Se", 1.68, 2.87, 0.3], ["Se", -1.66, -2.91, 0.31], ["Se", 1.68, -2.91, 0.31], ["Se", 0.01, 1.89, -2.97], ["Se", -1.65, -0.98, -2.97], ["Se", 1.67, -0.98, -2.97], ["Se", 0.01, -0.03, 3.56], ["Mo", -3.29, 1.88, 1.96], ["Mo", 3.31, 1.89, 1.97], ["Mo", 0.01, -3.83, 1.96]], "-1": [["Mo", -1.7, -1.0, 2.01], ["Mo", 1.71, -1.02, 2.02], ["Mo", -0.04, 2.01, 2.02], ["Se", 3.32, 0.0, 0.36], ["Se", 1.65, 2.88, 0.36], ["Se", -3.33, -0.01, 0.35], ["Se", -1.68, -2.88, 0.34], ["Se", 1.66, -2.9, 0.33], ["Se", -1.69, 2.89, 0.33], ["Se", 1.66, -0.96, -2.93], ["Se", -0.01, 1.92, -2.93], ["Se", -1.67, -0.96, -2.93], ["Se", 0.0, 0.01, 3.59], ["Mo", -0.01, -3.8, 2.01], ["Mo", -3.31, 1.92, 2.0], ["Mo", 3.32, 1.92, 2.01]]}}}, "notes": {"on all the methods": ["Charges from +1 to −1 were calculated, in a supercell of 54 atoms whose images lie 9.9 Å apart. There, at one mean-value k-point, away from Γ, VASP relaxed 29 defect structures with PBEsol, and then, with r²SCAN+rVV10, the best at each charge that the defect held. A relaxation stops, often at its first step in the second functional, once it is predicted to gain under 4 meV more in the first or 8 meV in the second (16 after its first step), and that gain is counted. One that runs out of steps may have up to 50 meV left. The size correction (after Kumagai and Oba) uses a static permittivity of 6.8 to 16.4 by axis. That correction takes the crystal as uniform, and served for the search's comparisons of sites, structures and spins in PBEsol and r²SCAN+rVV10, and for relaxation energies. For the formation energies and levels it was then replaced, in each functional and supercell, by a like correction for a Gaussian charge in a stack of dielectric slabs, one for each layer, with 0.6 Å of vacuum between them and the same overall permittivities. That includes a dipole across the nearest gap between layers, whose size was matched to the far atoms' potentials. None of the tests against measurements used the slabs. Of the structures in PBEsol, 20 began from random distortions, at charges of +1, 0 and −1. Where PBEsol left other forms near the best there, the lowest few were relaxed in r²SCAN+rVV10 too. That stage found no clearly lower state that is counted.", "Each layer's mean position in its plane was held, since in a supercell one defect can make whole layers slide, as it couldn't in a large crystal.", "Only the nearest neighbours are listed, so longer bonds may be left out.", "Every value leaves out spin–orbit coupling, which in r²SCAN+rVV10 hardly changes the host's gap.", "The host was relaxed with its symmetry kept. On a coarser k-mesh that both codes took, VASP's gap with the supercell's PAW files differs from our DFT code's in HSE06 by −0.001 eV (−0.1%), and in DD-RSH-CAM by +0.014 eV (+1.0%).", "DD-RSH-CAM's share of exact exchange comes from the electronic permittivity in r²SCAN, and wasn't made self-consistent. Fitted to the screening in the random-phase approximation on r²SCAN's bands, its inverse range is 1.35 Å⁻¹.", "The search can still miss a lower structure. In 91 settled defects of a random sample, twelve further random starting structures at each charge that they held lowered the least energy at some Fermi level by over 0.1 eV in 11, in r²SCAN's first supercell. The median of those falls was 0.4 eV (17% of the gap), and the largest 1.9 eV. Counting unstable charges too, 27 of 424 states fell by over 0.1 eV. This record's values include no such further random structures.", "To scale any error here, 0.1 eV is 7.2% of this crystal's gap in HSE06. The tests and other runs of ours that the methods' notes cite mostly used earlier builds of the programs."], "on r²SCAN+rVV10": ["Aligned by the mean electrostatic potential, HSE06's valence-band top lies 0.24 eV below r²SCAN+rVV10's, and its conduction-band bottom 0.18 eV above r²SCAN+rVV10's, whose gap is 0.98 eV with the supercell's settings. Unless it is said below, a deep level stays put while those edges move, so its depth changes by that edge's shift.", "With r²SCAN+rVV10, VASP also relaxed the states that are stable or nearly so in a larger supercell, of 114 atoms whose images lie 14.4 Å apart, and corrected them likewise. That changed their energies by −0.02 eV at +1, −0.04 eV at 0 and −0.08 eV at −1. In that cell they and the perfect crystal were last relaxed with four k-points in place of one, which by itself changed their energies by up to 0.03 eV. One more state was run in that cell, but at a charge of 0 in a form that isn't r²SCAN+rVV10's stable one, a carrier that was held in the first cell didn't stay localised there by our test, which can be too strict, so its energy is less sure. The results include those changes, while the structures and the relaxation that follows a capture are the first cell's. Any other charge takes the change of the nearest one that was repeated. Counting from the valence-band top, the first cell alone gave (+1/0) at 1.09 eV; (0/−1) at 1.34 eV.", "At a charge of +1, it has 3 Mo at 2.71 Å, where Se had 3 Mo at 2.53 Å. At a charge of 0, with one unpaired electron and 65% of the atoms' spin on two Mo, it has 3 Mo at 2.75 to 2.81 Å and 4 Se at 3.34 Å, where Se had 3 Mo at 2.53 Å and 4 Se at 3.31 Å, and lies 0.3 Å off the site. At a charge of −1, with two unpaired electrons and 72% of the atoms' spin on three Mo, it has 3 Mo at 2.82 to 2.85 Å and 6 Se at 3.34 to 3.37 Å, where Se had 3 Mo at 2.53 Å and 6 Se at 3.31 Å, and lies 0.3 Å off the site.", "At a charge of 0 the defect can capture a hole from the valence-band top, which frees 1.07 eV. The atoms then move, by 1.1 amu^½ Å in mass-weighted distance, and give 0.05 eV to phonons, so the emission peaks at 1.02 eV. They relax too little within the cell for the phonons' energy to be told from noise, but by a classical estimate the band is 0.12 eV wide at half its height at 300 K. As it came, that energy is 27 meV, for a Huang–Rhys factor of 2.0, which is only for information. The two states' parabolas cross 4.9 eV up, which is the classical barrier to capture without light. Any error in HSE06's gap passes into these energies. With so little relaxation the barrier can't be told from noise either. In our tests of an earlier version of this method in GaN, emission peaks were 0.15 to 0.9 eV too low, or 4 to 26% of its gap.", "I₂ is taken as no richer than at 1000 K and 1 bar, and all else is at 0 K.", "The level (0/−1) lies inside r²SCAN's own conduction band, and would leave the gap if it moved with that edge to HSE06's. The level (0/−1) lies so near the conduction-band bottom that the charge −1 may not be stable. The charge 0 is stable by only 0.11 eV, which is within this method's error, so it may not be stable at all.", "The chemical potentials rest on energies at 0 K in r²SCAN+rVV10, by our DFT code, of the elements, the host and any competing phases, each relaxed within its symmetry and searched for lower magnetic states in small cells. Those phases were picked from lists of known and predicted crystals by earlier calculations and learned potentials' estimates, so one may have been missed. Unmeasured cells that seem to be only the host with a little of the guest weren't counted."], "on HSE06": ["Our DFT code then relaxed the perfect cell and four of the defect's structures in HSE06, on the same lattice but without dispersion forces. The perfect cell's atoms moved by up to 0.02 Å, which gained 0.16 eV, and the defect's structures were given the same moves beforehand. The valence-band top and the gap of 1.41 eV are HSE06's by our DFT code for the crystal's own cell, whose atoms were relaxed likewise, but on a k-mesh and with its symmetry kept. That widened the gap by 0.02 eV.", "At each structure's end our DFT code searched for a lower electronic state, with the net spin free. The atoms were held in that search, so it can miss a state that is lower only once they have moved. For the states that count it found none more than 0.03 eV lower.", "With r²SCAN+rVV10, VASP also relaxed the states that are stable or nearly so in a larger supercell, of 114 atoms whose images lie 14.4 Å apart, and corrected them likewise. That changed their energies by −0.02 eV at +1, −0.04 eV at 0 and −0.08 eV at −1. In that cell they and the perfect crystal were last relaxed with four k-points in place of one, which by itself changed their energies by up to 0.03 eV. One more state was run in that cell, but at a charge of 0 in a form that isn't r²SCAN+rVV10's stable one, a carrier that was held in the first cell didn't stay localised there by our test, which can be too strict, so its energy is less sure. HSE06 wasn't run in that cell, and its energies at those charges are given the same changes. Any other charge takes the change of the nearest one that was repeated.", "As the Fermi level rises through the gap, the defect's charge goes from +1 to 0, then −1. (+1/0) lies 0.98 eV above the valence-band top and 0.44 eV below the conduction-band bottom. (0/−1) lies 1.26 eV above the valence-band top and 0.15 eV below the conduction-band bottom.", "Counting from the valence-band top, the study from r²SCAN+rVV10's energies, in HSE06's gap of 1.39 eV on r²SCAN's structure, has (+1/0) at 1.07 eV; (0/−1) at 1.30 eV.", "At a charge of +1, it has 3 Mo at 2.70 Å, where Se had 3 Mo at 2.51 Å. At a charge of 0, with one unpaired electron and 68% of the atoms' spin on two Mo, it has 3 Mo at 2.71 to 2.81 Å, where Se had 3 Mo at 2.51 Å, and lies 0.3 Å off the site. At a charge of −1, with two unpaired electrons and 70% of the atoms' spin on three Mo, it has 3 Mo at 2.82 to 2.85 Å and 6 Se at 3.34 to 3.37 Å, where Se had 3 Mo at 2.51 Å and 6 Se at 3.31 Å, and lies 0.3 Å off the site.", "The defect's own relaxation in HSE06 gained 0.00 eV at +1, 0.04 eV at 0 and 0.02 eV at −1.", "At a charge of 0 the defect can capture a hole from the valence-band top, which frees 0.98 eV. The atoms then move, by 1.5 amu^½ Å in mass-weighted distance, and give 0.12 eV to phonons, so the emission peaks at 0.85 eV. By the forces that set off that motion, the phonons' mean energy is 28 meV, and so the Huang–Rhys factor is 4.4. That makes the band 0.14 eV wide at half its height in the cold, and 0.20 eV at 300 K. The two states' parabolas cross 1.5 eV up, which is the classical barrier to capture without light. Any error in HSE06's gap passes into these energies. Stiff modes rule the phonons' mean energy, so the Huang–Rhys factor is a lower bound. This hybrid's light, as it's calculated here, wasn't checked against measurement. In r²SCAN+rVV10 a carrier at a charge of 0 didn't stay localised in the larger supercell. The hybrid wasn't run there, so the first cell's small size may be what holds its own, and this capture's numbers are less sure."], "on DD-RSH-CAM": ["Our DFT code then relaxed the perfect cell and four of the defect's structures in DD-RSH-CAM, on the same lattice but without dispersion forces. The perfect cell's atoms moved by up to 0.02 Å, which gained 0.14 eV, and the defect's structures were given the same moves beforehand. The valence-band top and the gap of 1.38 eV are DD-RSH-CAM's by our DFT code for the crystal's own cell, whose atoms were relaxed likewise, but on a k-mesh and with its symmetry kept. That widened the gap by 0.02 eV. DD-RSH-CAM's share of exact exchange falls from 100% at short range to 8% at long range, which is the inverse of the crystal's electronic permittivity, and is half way between at 0.4 Å. Where a band edge is made of d levels whose shell isn't full, DD-RSH-CAM's gap can be far too wide: by 1 to 3 eV in the monoxides from MnO to NiO (Liu et al., 2020, J. Phys.: Condens. Matter 32, 015502). In our tests it is 0.7 eV too wide in TiO₂, whose shell is empty, and in LiCoO₂, whose cobalt has no moment, it is 6.5 eV where HSE06 gives 4.2.", "At each structure's end our DFT code searched for a lower electronic state, with the net spin free. The atoms were held in that search, so it can miss a state that is lower only once they have moved. For the states that count it found none more than 0.03 eV lower.", "With r²SCAN+rVV10, VASP also relaxed the states that are stable or nearly so in a larger supercell, of 114 atoms whose images lie 14.4 Å apart, and corrected them likewise. That changed their energies by −0.02 eV at +1, −0.04 eV at 0 and −0.08 eV at −1. In that cell they and the perfect crystal were last relaxed with four k-points in place of one, which by itself changed their energies by up to 0.03 eV. One more state was run in that cell, but at a charge of 0 in a form that isn't r²SCAN+rVV10's stable one, a carrier that was held in the first cell didn't stay localised there by our test, which can be too strict, so its energy is less sure. DD-RSH-CAM wasn't run in that cell, and its energies at those charges are given the same changes. Any other charge takes the change of the nearest one that was repeated.", "As the Fermi level rises through the gap, the defect's charge goes from +1 to 0, then −1. (+1/0) lies 0.93 eV above the valence-band top and 0.45 eV below the conduction-band bottom. (0/−1) lies 1.21 eV above the valence-band top and 0.17 eV below the conduction-band bottom.", "Counting from the valence-band top, the study from r²SCAN+rVV10's energies, in HSE06's gap of 1.4 eV, has (+1/0) at 1.07 eV; (0/−1) at 1.30 eV. That puts (+1/0) 0.32 eV and (0/−1) 0.09 eV below HSE06's conduction-band bottom.", "At a charge of +1, it has 3 Mo at 2.70 Å, where Se had 3 Mo at 2.51 Å. At a charge of 0, with one unpaired electron and 66% of the atoms' spin on two Mo, it has 3 Mo at 2.72 to 2.81 Å, where Se had 3 Mo at 2.51 Å, and lies 0.3 Å off the site. At a charge of −1, with two unpaired electrons and 69% of the atoms' spin on three Mo, it has 3 Mo at 2.82 to 2.85 Å and 6 Se at 3.34 to 3.37 Å, where Se had 3 Mo at 2.51 Å and 6 Se at 3.31 Å, and lies 0.3 Å off the site.", "The defect's own relaxation in DD-RSH-CAM gained 0.00 eV at +1, 0.04 eV at 0 and 0.02 eV at −1.", "At a charge of 0 the defect can capture a hole from the valence-band top, which frees 0.93 eV. The atoms then move, by 1.5 amu^½ Å in mass-weighted distance, and give 0.12 eV to phonons, so the emission peaks at 0.81 eV. By the forces that set off that motion, the phonons' mean energy is 27 meV, and so the Huang–Rhys factor is 4.4. That makes the band 0.14 eV wide at half its height in the cold, and 0.19 eV at 300 K. The two states' parabolas cross 1.4 eV up, which is the classical barrier to capture without light. Any error in DD-RSH-CAM's gap passes into these energies. Stiff modes rule the phonons' mean energy, so the Huang–Rhys factor is a lower bound. This hybrid's light, as it's calculated here, wasn't checked against measurement. In r²SCAN+rVV10 a carrier at a charge of 0 didn't stay localised in the larger supercell. The hybrid wasn't run there, so the first cell's small size may be what holds its own, and this capture's numbers are less sure."]}, "run_times": ["HSE06 single point, with a search for lower states, in our DFT code, 2 runs (54 atoms): 192 to 351 s each on 8 vCPUs (AMD EPYC, Intel Xeon).", "HSE06 relaxation, with a search for lower states, in our DFT code, 5 runs (54 atoms): 194 to 2,472 s each on 8 vCPUs (AMD EPYC, Intel Xeon).", "HSE06 band edges of the host in our DFT code (6 atoms): 7 s on 16 vCPUs (AMD EPYC).", "HSE06 relaxation of the host's own cell in our DFT code (6 atoms): 10 s on 8 vCPUs (AMD EPYC).", "HSE06 band edges of the host in our DFT code (6 atoms): 25 s on 8 vCPUs (Intel Xeon).", "DD-RSH-CAM single point, with a search for lower states, in our DFT code, 2 runs (54 atoms): 210 to 367 s each on 8 vCPUs (AMD EPYC, Intel Xeon).", "DD-RSH-CAM relaxation, with a search for lower states, in our DFT code, 5 runs (54 atoms): 278 to 1,934 s each on 8 vCPUs (AMD EPYC, Intel Xeon).", "DD-RSH-CAM band edges of the host in our DFT code (6 atoms): 7 s on 16 vCPUs (AMD EPYC).", "DD-RSH-CAM relaxation of the host's own cell in our DFT code (6 atoms): 13 s on 8 vCPUs (AMD EPYC).", "DD-RSH-CAM band edges of the host in our DFT code (6 atoms): 30 s on 8 vCPUs (Intel Xeon).", "HSE06 single point of a reference in our DFT code, 2 runs (3 to 4 atoms): 17 s each on 8 vCPUs (AMD EPYC).", "r²SCAN+rVV10 single point, with a search for lower states, in our DFT code, 4 runs (54 atoms): 87 to 138 s each on 8 vCPUs (AMD EPYC).", "r²SCAN+rVV10 single point of a reference in our DFT code, 2 runs (3 to 4 atoms): 3 to 4 s each on 8 vCPUs (AMD EPYC).", "G₀W₀ of the host in our DFT code (6 atoms): 16 s on 16 vCPUs (AMD EPYC).", "G₀W₀ of a doped supercell in our DFT code (54 atoms): 92 s on 16 vCPUs (AMD EPYC)."]}